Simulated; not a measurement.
{"formula": "LiCa3OsO6", "space_group": "R-3c", "property": "band gap", "method": {"name": "HSE06, without phonons or spin–orbit coupling", "program": "dft", "known_error": "In our one test on a magnet of a 4d or 5d metal HSE06's gap was about 2 eV wider than the measured one, and in 44 magnetic insulators of 3d metals it missed by 0.7 eV on average."}, "notes": ["Excitations within a partly filled d shell can absorb light far below this gap.", "Spin–orbit coupling, which is left out, may change this gap.", "Coordinates of k are in the reciprocal axes of the conventional cell.", "The remaining notes are on the crystal's structure and ground state.", "The magnetic orders were compared without spin–orbit coupling, which is strong on Os, and can change which is lowest.", "r²SCAN can choose the wrong magnetic order, or give one to a crystal that really has none."], "values": {"band_gap_eV": 2.71, "gap_type": "direct", "valence_top_at": "zone-boundary point k = (0.5, 0, 0.5)", "conduction_bottom_at": "zone-boundary point k = (0.5, 0, 0.5)", "least_direct_gap_eV": 2.71, "band_gap_with_spin_orbit_eV": null}, "structure": {"cell": {"a": 9.254, "c": 10.747}, "sites": [["Li", "6a", 0, 0, 0.25], ["Ca", "18e", 0.3542, 0, 0.25], ["Os", "6b", 0, 0, 0], ["O", "36f", 0.0288, 0.1847, 0.3936]], "relaxed_in": "r²SCAN", "starting_structure": "a measured one from the Crystallography Open Database"}, "ground_state": {"method": "r²SCAN", "program": "dft", "energy_above_hull_meV_per_atom": 0, "band_gap_eV": 1.47, "band_gap_with_spin_orbit_eV": 1.19, "magnetic_order": "antiferromagnetic"}, "notes_on_the_results": {"notes": ["HSE06 with spin–orbit coupling isn't set up here for magnets. The change that the coupling makes in r²SCAN would leave a gap of 2.43 eV, but what it does to this partly filled shell there needn't hold in HSE06."]}, "run_times": {"this_property": ["HSE06 single point (22 atoms, 32 k-points, spin-polarised): 58 s on 16 vCPUs (AMD EPYC)."]}}